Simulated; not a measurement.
{"formula": "Bi4(P2Se6)3", "space_group": "P-1", "property": "point defect", "of": {"defect": "Br on Se's site", "site": ["Se", "2i", 0.1725, 0.7771, 0.3009]}, "method": {"name": "DD-RSH-CAM supercell at one k-point, with the atoms held where r²SCAN+rVV10 left them after a search in PBEsol, and corrected for its size", "program": "VASP 6.6.1, with our DFT code for the band gap and the permittivities, and pydefect 0.10.1 for the correction", "known_error": "Seventeen donors' levels were 0.19 eV from measured ones on average, but the six deeper than 0.1 eV were 0.4 off and the worst 1.7."}, "notes": ["VASP then ran DD-RSH-CAM on four of the defect's structures and on the perfect cell, with the atoms held. Those are the states that were stable in r²SCAN or might become so, and the hybrid hasn't tested any other charge. The valence-band top is the perfect cell's highest level, moved by r²SCAN's step from its k-point to the true top, and the gap of 2.2 eV is DD-RSH-CAM's by our DFT code. These values leave out spin–orbit coupling, which narrows the ground state's gap by 0.39 eV. DD-RSH-CAM's share of exact exchange falls from 100% at short range to 11% at long range, which is the inverse of the crystal's electronic permittivity, and is half way between at 0.4 Å.", "Only the nearest neighbours are listed, so longer bonds may be left out.", "The remaining notes are on the crystal's structure and ground state.", "Without spin–orbit coupling, the gap in r²SCAN+rVV10 of a compound of Pb, Bi or Po can be far wider than the real one, as it is in PbTe and Bi₂Te₃.", "With spin–orbit coupling a gap in r²SCAN+rVV10 is usually too narrow, so it needn't be nearer the real one than the gap without."], "caution": "Some of these results are doubtful; see the notes after them.", "values": {"host_band_gap_eV": 2.15, "stable_charges": [1, -1], "transition_levels": [{"charges": "+1/-1", "above_valence_band_eV": 1.59, "below_conduction_band_eV": 0.56}]}, "structure": {"cell": {"a": 6.796, "b": 12.261, "c": 17.899, "alpha": 93.81, "beta": 90.43, "gamma": 91.58}, "sites": [["Bi", "2i", 0.0211, 0.1001, 0.1128], ["Bi", "2i", 0.0664, 0.4673, 0.8108], ["Bi", "2i", 0.4317, 0.9721, 0.3103], ["Bi", "2i", 0.4704, 0.6053, 0.6158], ["P", "2i", 0.0525, 0.1647, 0.7716], ["P", "2i", 0.0611, 0.4894, 0.4423], ["P", "2i", 0.0732, 0.8248, 0.113], ["P", "2i", 0.4278, 0.4131, 0.1512], ["P", "2i", 0.4308, 0.0792, 0.4872], ["P", "2i", 0.4523, 0.7468, 0.8197], ["Se", "2i", 0.1168, 0.9888, 0.7494], ["Se", "2i", 0.1203, 0.3179, 0.4193], ["Se", "2i", 0.1432, 0.6553, 0.0835], ["Se", "2i", 0.155, 0.3782, 0.0861], ["Se", "2i", 0.1593, 0.4362, 0.6271], ["Se", "2i", 0.1725, 0.7771, 0.3009], ["Se", "2i", 0.1651, 0.0294, 0.4216], ["Se", "2i", 0.1677, 0.1043, 0.9519], ["Se", "2i", 0.1986, 0.7008, 0.7463], ["Se", "2i", 0.3009, 0.1887, 0.244], ["Se", "2i", 0.3144, 0.2706, 0.779], ["Se", "2i", 0.3273, 0.9396, 0.114], ["Se", "2i", 0.3344, 0.5949, 0.446], ["Se", "2i", 0.3514, 0.8501, 0.5869], ["Se", "2i", 0.3552, 0.5102, 0.9203], ["Se", "2i", 0.3643, 0.1668, 0.5938], ["Se", "2i", 0.3753, 0.5095, 0.258], ["Se", "2i", 0.3886, 0.8322, 0.9267]], "relaxed_in": "r²SCAN+rVV10", "starting_structure": "a measured one from the Crystallography Open Database"}, "ground_state": {"method": "r²SCAN+rVV10", "program": "our DFT code", "energy_above_hull_meV_per_atom": 0, "magnetic_order": "none"}, "notes_on_the_results": {"notes": ["Charges from +1 to −1 were calculated, in a supercell of 112 atoms whose images lie 13.6 Å apart. There, at one mean-value k-point, away from Γ, VASP relaxed 13 defect structures with PBEsol, and then, with r²SCAN+rVV10, the best at each charge that the defect held. A relaxation stops, often at its first step in the second functional, once it is predicted to gain under 4 meV more in the first or 8 meV in the second, and that gain is counted. One that runs out of steps may have up to 50 meV left. The size correction (after Kumagai and Oba) uses a static permittivity of 22 to 40 by axis. Of three sites it is on the one that is lowest at a charge of +1, by 0.08 and 0.14 eV in PBEsol. Its other charges were started only there, and on another site its levels may differ. Of the 18 sites that Se has, only three were calculated.", "As the Fermi level rises through the gap, the defect's charge goes from +1 to −1. (+1/−1) lies 1.59 eV above the valence-band top and 0.56 eV below the conduction-band bottom. It takes more than one electron at once (negative U), and there the charge 0 lies 0.33 eV higher.", "Counting from the valence-band top, the study from r²SCAN+rVV10's energies, in HSE06's gap of 2.0 eV, has (+1/−1) at 1.44 eV. That puts (+1/−1) 0.60 eV below HSE06's conduction-band bottom.", "At a charge of +1, it has 1 P at 2.26 Å, where Se had 1 P at 2.16 Å. At a charge of −1, it has 1 Bi at 2.67 Å, 1 P at 3.17 Å and 1 Se at 3.24 Å, where Se had 1 P at 2.16 Å, and lies 1.6 Å off the site, and one Bi atom has moved 0.8 Å towards the defect's site.", "Another form of this crystal is 1 meV per atom lower, so this one may be unstable to a distortion that this supercell can't hold.", "The remaining notes are on the crystal's structure and ground state.", "The ground state's band edges weren't searched for again with spin–orbit coupling, so its gap with that may be too wide."]}, "run_times": {"this_property": ["Our DFT code, r²SCAN DFPT permittivity and Born charges with their ground state (56 atoms, 12 k-points, further k-points of its own for the field's response): 14 s on one H100 GPU.", "Our DFT code, RPA@r²SCAN dielectric matrix at one q-point with its ground state (56 atoms, 2 k-points, 6,206 empty bands, 100 eV screening cutoff): 75 min on 16 vCPUs (AMD EPYC).", "Our DFT code, DD-RSH-CAM single point (56 atoms, 4 k-points): 9.8 min on 32 vCPUs (AMD EPYC).", "Our DFT code, DD-RSH-CAM's screened stand-in single point with band energies (56 atoms, 4 k-points, bands at 3 k-points): 1.8 h on 32 vCPUs (Intel Xeon).", "Our DFT code, r²SCAN single point, 2 runs (56 atoms): 22 s (6 k-points) and 65 s (30 k-points) on 16 vCPUs (AMD EPYC).", "Our DFT code, r²SCAN single point with band energies, 4 runs (56 atoms): from 45 s (18 k-points, bands at 4 k-points) to 2.5 min (6 k-points, bands at 70 k-points) on 16 vCPUs (AMD EPYC), summing to 6.3 min.", "Our DFT code, HSE06 single point with band energies (56 atoms, 4 k-points, bands at 3 k-points): 31 min on 32 vCPUs (AMD EPYC).", "Our DFT code, r²SCAN DFPT Γ-point phonons, permittivity and Born charges with their ground state (56 atoms, 12 k-points, further k-points of its own for the field's response): 33 min on 16 vCPUs (AMD EPYC).", "pydefect, finite-size charge corrections, 25 runs: 2 to 5 s each on 4 vCPUs, summing to 71 s.", "Its runs, timed or not, include those on the perfect crystal, and the semilocal search for the defect's structures."]}}